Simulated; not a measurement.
{"formula": "Sc2Ru3Ga", "space_group": "R-3m", "property": "optical response and colour of a metal", "method": {"name": "r²SCAN", "program": "dft", "known_error": "In our tests on 21 metals, its reflectance near 633 nm missed the measured one by 4 percentage points in the median, but by 19 to 28 in copper, TiN and AuAl₂, and in an earlier test by 38 in VN."}, "notes": ["The spectrum is that of independent particles, without local fields or spin–orbit coupling. The free electrons' damping isn't calculated, but taken as 0.1 eV. The transitions between bands are smeared by 0.1 eV, and their lifetimes, which would smooth peaks and dips, are left out.", "A reflectance is a flat surface's at normal incidence, and the colour is that of its mirror reflection in daylight. They and ε are means over polarisations. The film is free-standing and has that mean ε, and the sunlight is AM1.5G. The sphere is far smaller than the wavelength, and a value for a range is a mean over photon energy.", "These are the figures of the magnetic order that is given, and can change much with that order. The plasma energy and colour can be far off if the moments are false.", "The lowest plasmon is taken as the first energy at which ε₁ rises through zero with an ε₂ under 2, or under 5 if that zero is sharp. The strongest peak of energy loss can lie far higher. Over 8 eV ε₁ often grazes zero, so the plasmon can be many eV wide, and another zero could have counted. Its energy hasn't been tested against measurement.", "The remaining notes are on the crystal's structure and ground state.", "r²SCAN can give a metal moments that are too large, or that the real one lacks, and can choose the wrong order."], "caution": "The crystal's structure or ground state is in some doubt; see the notes after the results.", "structure": {"cell": {"a": 5.256, "c": 12.342}, "sites": [["Sc", "6c", 0, 0, 0.3762], ["Ru", "9d", 0.5, 0, 0.5], ["Ga", "3a", 0, 0, 0]], "relaxed_in": "r²SCAN", "starting_structure": "a calculated one from the Alexandria database"}, "values": {"unscreened_plasma_energy_of_free_electrons_eV": 4.09, "least_unscreened_plasma_energy_over_polarisations_eV": 3.83, "polarisation_of_plasmon_and_onset": "along c", "lowest_plasmon_eV": 9.83, "interband_onset_eV": null, "reflectance_percent": {"450 nm": 56, "550 nm": 59, "633 nm": 63, "650 nm": 63}, "permittivity_at_633_nm": {"ε1": -7.1, "ε2": 26}, "interband_ε2": {"0.5 eV": 93, "0.75 eV": 72, "1 eV": 45, "1.25 eV": 39, "1.5 eV": 35, "2 eV": 25, "3 eV": 17, "5 eV": 7.3}, "plasmonic_quality_−ε1/ε2_at_633_nm": 0.27, "colour_CIELAB": {"L*": 81, "a*": 2, "b*": 3, "C*": 4}, "sunlight_absorbed_by_an_opaque_piece_percent": 36, "daylight_through_a_10_nm_film_percent": 20, "width_of_hyperbolic_range_eV": 0.0, "absorption_of_a_small_sphere_in_water_um2_per_um3": {"400 to 700 nm": 13, "700 to 1350 nm": 4.0}, "mean_interband_ε2_from_800_to_2500_nm": 55}, "ground_state": {"method": "r²SCAN", "program": "dft", "energy_above_hull_meV_per_atom": 42, "magnetic_order": "ferromagnetic"}, "notes_on_the_results": {"notes": ["The free electrons' plasma energy is 4.09 eV (3.8 across c and 4.6 along c). The plasmon is given for light polarised along c, where the crystal conducts best. That polarisation's ε₁ first rises through zero at 2.39 eV, but with an ε₂ of 17 that is too damped to count as a plasmon. The lowest zero that is sharp, or has little loss, is the plasmon at 9.83 eV.", "For light polarised along c, the ε₂ of the transitions between bands is already over 1 at 0.3 eV, the lowest energy that is looked at, so no onset is given. A clear window, in which it stays under 1 just above the plasmon, is looked for only where the plasmon lies under 5 eV.", "At 633 nm, depending on the polarisation, it reflects 65% across c and 58% along c, a contrast of 7 points.", "The absorption of a small sphere of it in water has no strong, clear peak between 0.5 and 5 eV, but rises to 72 μm² per μm³ by 5 eV. The sphere's plasmon needs ε₁ near −3.5 and a small ε₂.", "From 2.39 eV to 2.64 eV, ε₁ is negative for one polarisation and positive for another, and that is the widest of several such stretches. But to count as hyperbolic it has to be larger in size than ε₂ in both, and no such range is 0.05 eV wide. Within that stretch it comes nearest at 2.52 eV, where ε is −5.4 + 19i across c and 1.8 + 19i along c.", "The remaining notes are on the crystal's structure and ground state.", "The ground state leaves out spin–orbit coupling, which is strong on Ru, and can change or remove the moments, and with them the order and any gap."]}, "run_times": {"this_property": ["r²SCAN single point with independent-particle optics (6 atoms, 1,024 k-points, 99 bands, k·p interpolation between the k-points, spin-polarised): 2.4 min on 4 vCPUs (AMD EPYC)."]}}